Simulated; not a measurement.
{"formula": "C26H20MnN10O4S2", "space_group": "P-1", "property": "magnetic ordering temperature, exchange couplings and magnons", "method": {"name": "r²SCAN+rVV10 fit to collinear orders' energies, with a classical Monte Carlo", "program": "The DFT code and UppASD 6.0.2", "known_error": "On insulators in our tests, it came within a quarter of the measured ordering temperature for 8 of 17, and was mostly too high."}, "notes": ["These values belong to the calculated collinear order, which may well not be the real one, and another order would have others.", "The couplings are from the energies of collinear orders, with the relaxed crystal held. 12 runs were made, in cells of up to 126 atoms. The k-meshes have 16 to 18 points.", "The model leaves out anisotropy, which can hold a collinear order against a small gain.", "The Curie–Weiss temperature is much rougher than an ordering temperature, and can have the wrong sign where couplings compete.", "A coupling's neighbours are the number of such pairs that an atom of its first site has, on average.", "With the same couplings, quantum spins S would have mean-field and Curie–Weiss temperatures (S + 1)/S times as large as these classical ones.", "For Cr, Mn, Fe and Ni, r²SCAN's couplings are about 1.2 to 2.2 times too strong (judging by Alaei et al., arXiv:2504.15764). Classical spins order too low, which partly hides that in the temperature.", "The remaining notes are on the crystal's structure and ground state.", "Without a U, the gap in r²SCAN+rVV10 of a compound with moments on an open d shell can be several times too narrow.", "r²SCAN+rVV10 can choose the wrong magnetic order, or give one to a crystal that really has none."], "caution": "Some of these results are doubtful; see the notes after them.", "structure": {"cell": {"a": 7.429, "b": 8.452, "c": 11.327, "alpha": 94.24, "beta": 109.17, "gamma": 94.61}, "sites": [["Mn", "1a", 0, 0, 0], ["C", "2i", 0.1264, 0.8431, 0.7769], ["C", "2i", 0.1071, 0.8244, 0.2574], ["C", "2i", 0.1326, 0.6698, 0.0897], ["C", "2i", 0.1628, 0.7059, 0.3358], ["C", "2i", 0.1869, 0.544, 0.16], ["C", "2i", 0.2031, 0.5622, 0.2866], ["C", "2i", 0.2666, 0.437, 0.3658], ["C", "2i", 0.3161, 0.4209, 0.7359], ["C", "2i", 0.3355, 0.3191, 0.5314], ["C", "2i", 0.3394, 0.3985, 0.8595], ["C", "2i", 0.3558, 0.2989, 0.6609], ["C", "2i", 0.4186, 0.1609, 0.7138], ["C", "2i", 0.438, 0.151, 0.8392], ["O", "2i", 0.2814, 0.1435, 0.0966], ["O", "2i", 0.2722, 0.4562, 0.4863], ["N", "2i", 0.116, 0.88, 0.8769], ["N", "2i", 0.0916, 0.8076, 0.136], ["N", "2i", 0.3273, 0.3024, 0.3399], ["N", "2i", 0.372, 0.2257, 0.4471], ["N", "2i", 0.3987, 0.2665, 0.9114], ["H", "2i", 0.0748, 0.9371, 0.2936], ["H", "2i", 0.1226, 0.6633, -0.0082], ["H", "2i", 0.1774, 0.7265, 0.4338], ["H", "2i", 0.2174, 0.4347, 0.1178], ["H", "2i", 0.316, 0.2013, 0.1805], ["H", "2i", 0.2683, 0.5309, 0.6992], ["H", "2i", 0.3447, 0.2, 0.0447], ["H", "2i", 0.3103, 0.4915, 0.9201], ["H", "2i", 0.4518, 0.0639, 0.6593], ["H", "2i", 0.4887, 0.0461, 0.8834], ["S", "2i", 0.1398, 0.7975, 0.6395]], "relaxed_in": "r²SCAN+rVV10", "starting_structure": "a measured one from the Crystallography Open Database"}, "values": {"curie_temperature_K": null, "mean_field_temperature_K": null, "curie_weiss_temperature_K": -0.21, "model_keeps_the_order": false, "magnon_bandwidth_meV": null, "mean_spins_with_what_they_induce_μB": {"Mn": 5.0}, "chief_couplings": [{"pair": "Mn–Mn", "distance_Å": 7.43, "neighbours": 2, "J_meV": 0.0}, {"pair": "Mn–Mn", "distance_Å": 8.45, "neighbours": 2, "J_meV": -0.03}]}, "ground_state": {"method": "r²SCAN+rVV10", "program": "dft", "energy_above_hull_meV_per_atom": 257, "magnetic_order": "ferromagnetic", "kind_of_order_is_decided_in_this_method": false}, "notes_on_the_results": {"notes": ["They are fitted to E = −Σ J e·e over pairs of unit vectors, so a positive J favours parallel spins. There are 3 couplings, out to 11.3 Å, which take in those of longer bonds. Of the couplings, 1 is too small to tell from none, and taken as none. The fit misses the energies by 0.00 meV per spin, where those energies span 0.08 meV per spin. One of the orders lies 0.06 meV per spin below the calculated order.", "All of one atom's couplings add up to: Mn −0.05 meV.", "Cooled in UppASD, the model ends in a spiral or canted state, 0.06 meV per spin below this order. In that state the Mn–Mn pairs at 8.45 Å that are parallel in this order have a mean cosine of −1.00.", "In a classical Monte Carlo (UppASD) the cooled state orders at 0.09 K, against 0.29 K in mean field. Since that state isn't the collinear order that was calculated, neither of its temperatures is given as a value. In one direction its order has next to no stiffness, since its layers or chains are hardly coupled or since couplings cancel, and a lone layer or chain of such spins never quite orders. So the Monte Carlo's figure is only an estimate: the temperature at which the order spreads across the finite sample that was simulated, or across one of its layers. Whether and where the real crystal orders would depend on its anisotropy and on quantum fluctuations, which are left out.", "The remaining notes are on the crystal's structure and ground state.", "Its volume ends 8% smaller and its cell's a ends 7% shorter than in the measured structure from which it began. The calculation leaves out thermal and zero-point expansion.", "The magnetic order is undecided, since the lowest states are too close to rank with confidence. The spins lie 7.4 Å or more apart and hardly couple, so they would be paramagnetic at all but the lowest temperatures."]}, "run_times": {"this_property": ["r²SCAN+rVV10 single point, 12 runs (126 atoms, spin-polarised): from 27 s (16 k-points) to 89 s (18 k-points) on 16 vCPUs, summing to 11 min.", "UppASD, classical Heisenberg Monte Carlo temperature scan with the model's ground state (1 spin and 2 couplings per cell, supercells of some thousands of spins): 43 s on 16 vCPUs (AMD EPYC).", "Together these used 3.1 vCPU-hours."]}}